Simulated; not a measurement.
{"formula": "C7H14BiNO2S2", "space_group": "P2_1", "property": "spin–orbit splittings at the band edges", "method": {"name": "r²SCAN with spin–orbit coupling", "program": "dft", "known_error": "In our tests on 11 semiconductors with no atom heavier than tellurium, r²SCAN's split-off energies were typically 5% under the measured ones (in Carrier and Wei, arXiv:cond-mat/0403409), while its gaps are usually too narrow, and its spin splittings have had only one test against measurement (Sakano et al., arXiv:1205.3005)."}, "notes": ["The bands, and so the gap, were made self-consistent with spin–orbit coupling, with no atom moved.", "Coordinates of k are in the reciprocal axes of the conventional cell.", "The remaining notes are on the crystal's structure and ground state.", "Without spin–orbit coupling, the gap in r²SCAN+rVV10 of a compound of Pb, Bi or Po can be far wider than the real one, as it is in PbTe and Bi₂Te₃.", "With spin–orbit coupling a gap in r²SCAN+rVV10 is usually too narrow, so it needn't be nearer the real one than the gap without."], "structure": {"cell": {"a": 8.736, "b": 7.264, "c": 9.14, "beta": 110.17}, "sites": [["N", "2a", 0.1031, 0.0028, 0.255], ["H", "2a", 0.0063, 1.0381, 0.0097], ["H", "2a", 0.0125, 0.9205, 0.6458], ["H", "2a", 0.0383, 0.5892, 0.6154], ["H", "2a", 0.0289, 0.789, 0.37], ["H", "2a", 0.0906, 0.3127, 0.8307], ["H", "2a", 0.1077, 0.3892, 0.2356], ["H", "2a", 0.1104, 0.7171, 0.2252], ["H", "2a", 0.1168, 0.6521, 0.8142], ["H", "2a", 0.1819, 0.1725, 0.1065], ["H", "2a", 0.202, 0.931, 0.0837], ["H", "2a", 0.3815, 0.8055, 0.9694], ["H", "2a", 0.3668, 0.0868, 0.8012], ["H", "2a", 0.4175, 0.2659, 0.0272], ["H", "2a", 0.4596, 0.4651, 0.9379], ["Bi", "2a", 0.3987, 0.0384, 0.4374], ["C", "2a", 0.0044, 0.6412, 0.7122], ["C", "2a", 0.0338, 0.8182, 0.2546], ["C", "2a", 0.0748, 0.3283, 0.3298], ["C", "2a", 0.1243, 0.0384, 0.1042], ["C", "2a", 0.3935, 0.5649, 0.2047], ["C", "2a", 0.4543, 0.9753, 0.8107], ["C", "2a", 0.491, 0.8719, 0.9631], ["O", "2a", 0.2636, 0.5595, 0.0946], ["O", "2a", 0.4111, 0.6494, 0.3344], ["S", "2a", 0.2548, 0.3185, 0.507], ["S", "2a", 0.3558, 0.8205, 0.646]], "relaxed_in": "r²SCAN+rVV10", "starting_structure": "a measured one from the Crystallography Open Database"}, "values": {"r²SCAN_gap_without_the_coupling_eV": 3.43, "r²SCAN_gap_with_the_coupling_eV": 2.79, "valence_top_at": "near k = (0.04, 0.33, −0.25)", "conduction_bottom_at": "near k = (0.46, 0.21, 0.04)", "valence_spin_splitting_meV": 9, "conduction_spin_splitting_meV": 210, "conduction_spin_splitting_coefficient_α_eV_Å": 0.72}, "ground_state": {"method": "r²SCAN+rVV10", "program": "dft", "energy_above_hull_meV_per_atom": 139, "magnetic_order": "none"}, "notes_on_the_results": {"notes": ["Without the coupling, neither edge is a threefold level that lies clear of the other bands, so no split-off energy is given.", "Spins at the valence edge: the band's two branches lie 8.8 meV apart. The edge is a valley away from the k-points at which time reversal makes them meet, so it has no linear coefficient.", "Spins at the conduction edge: the band's two branches lie 214 meV apart. The edge lies 0.184 Å⁻¹ from the zone-boundary point k = (0.5, 0, 0), where time reversal makes them meet, and 68 meV lower than the band there. Near that point they part by 2αk, with a linear coefficient α of 0.72 eV Å along [0 1 0], 0.28 along [3 0 2], and 0.15 at right angles to both. The spins point towards the point or away from it, in a radial pattern, one way where k lies along [3 0 1] and the other way where it lies across that. Their component along any one axis makes up at most 84% of their squared length, with each direction of k weighted by its splitting squared. Rashba's pattern makes up 6% of the spins' squared length, with the same weights.", "The remaining notes are on the crystal's structure and ground state.", "Its volume ends 6% smaller than in the measured structure from which it began. The calculation leaves out thermal and zero-point expansion."]}, "run_times": {"this_property": ["r²SCAN single point, 2 runs (54 atoms): 13 s (24 k-points) and 29 s (72 k-points) on 16 vCPUs (Intel Xeon).", "r²SCAN single point with band energies, 3 runs (54 atoms, 24 k-points): from 19 s (bands at 44 k-points) to 24 s (bands at 17 k-points) on 16 vCPUs, summing to 64 s.", "r²SCAN+SOC single point with band energies (54 atoms, 24 k-points, with a search for the band edges over many further k-points): 80 s on 16 vCPUs (AMD EPYC).", "Together these used 50 vCPU-minutes."]}}